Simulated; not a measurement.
{"formula": "Bi4Ru2O11", "space_group": "P-1", "property": "electric field gradients and quadrupole couplings", "method": {"name": "r²SCAN", "program": "dft", "known_error": "In our tests on 74 crystals, none a known magnet or with a U, 83 quadrupole couplings lay typically 10% from the measured ones, but small ones can be far off, and in four salts with nearly degenerate d orbitals Fe's Mössbauer splittings were mostly 1.6 to 3 times too large."}, "notes": ["The gradients are for atoms at rest. Vzz is the tensor's principal value of largest size. A coupling is the size of eQVzz/h, for the isotope's tabulated quadrupole moment Q (Stone, IAEA, INDC(NDS)-0833, 2021, and for Bi arXiv:2503.19488). A site's number counts its element's sites in the structure's order. The gradients are calculated with harder PAW data than usual, which can change the gradients at elements other than Bi by about a tenth.", "Spin–orbit coupling is left out, which can move the gradients at and beside Bi. In our tests it moved some heavy elements' by next to nothing, and Bi's in Bi₂Se₃ by over half.", "The gradients are those of the magnetic state, whose order, uneven filling of the orbitals or slight distortion can give a site a gradient or an asymmetry that the structure's symmetry forbids. Where it makes a site's atoms differ, the largest is given. An NQR line leaves out the hyperfine field of that order, which would split it.", "The remaining notes are on the crystal's structure and ground state.", "The ground state's band edges weren't searched for again with spin–orbit coupling, so its gap with that may be too wide. The ground state's two gaps alone don't show whether spin–orbit coupling has inverted the bands.", "The magnetic orders were compared without spin–orbit coupling, which is strong on Ru, and can change which is lowest.", "r²SCAN can choose the wrong magnetic order, or give one to a crystal that really has none."], "caution": "Some of these results are doubtful; see the notes after them.", "values": {"sites": {"Bi1": {"Vzz_1e21_V_per_m2": -49.4, "asymmetry": 0.19, "Vzz_axis": "towards a neighbouring O", "isotope": "209Bi", "quadrupole_coupling_size_MHz": 504, "highest_NQR_line_MHz": 83.8}, "Bi2": {"Vzz_1e21_V_per_m2": -44.7, "asymmetry": 0.1, "Vzz_axis": "at 13° to its shortest bond (to O)", "isotope": "209Bi", "quadrupole_coupling_size_MHz": 456, "highest_NQR_line_MHz": 75.9}, "Bi3": {"Vzz_1e21_V_per_m2": 8.86, "asymmetry": 0.91, "Vzz_axis": "at 83° to its shortest bond (to O)", "isotope": "209Bi", "quadrupole_coupling_size_MHz": 90.4, "highest_NQR_line_MHz": 14.0}, "Bi4": {"Vzz_1e21_V_per_m2": 14.8, "asymmetry": 0.63, "Vzz_axis": "at 67° to its shortest bond (to O)", "isotope": "209Bi", "quadrupole_coupling_size_MHz": 151, "highest_NQR_line_MHz": 24.4}, "Ru1": {"Vzz_1e21_V_per_m2": 3.44, "asymmetry": 0.16, "isotope": "101Ru", "quadrupole_coupling_size_MHz": 38.3, "highest_NQR_line_MHz": 11.4}, "Ru2": {"Vzz_1e21_V_per_m2": 2.41, "asymmetry": 0.77, "isotope": "101Ru", "quadrupole_coupling_size_MHz": 26.8, "highest_NQR_line_MHz": 7.37}, "O1": {"Vzz_1e21_V_per_m2": 5.13, "asymmetry": 0.77, "isotope": "17O", "quadrupole_coupling_size_MHz": 3.17, "highest_NQR_line_MHz": 0.872}, "O2": {"Vzz_1e21_V_per_m2": 4.94, "asymmetry": 0.63, "isotope": "17O", "quadrupole_coupling_size_MHz": 3.06, "highest_NQR_line_MHz": 0.861}, "O3": {"Vzz_1e21_V_per_m2": 6.78, "asymmetry": 0.99, "isotope": "17O", "quadrupole_coupling_size_MHz": 4.2, "highest_NQR_line_MHz": 1.11}, "O4": {"Vzz_1e21_V_per_m2": -6.81, "asymmetry": 0.94, "isotope": "17O", "quadrupole_coupling_size_MHz": 4.22, "highest_NQR_line_MHz": 1.13}, "O5": {"Vzz_1e21_V_per_m2": 4.82, "asymmetry": 0.55, "isotope": "17O", "quadrupole_coupling_size_MHz": 2.98, "highest_NQR_line_MHz": 0.849}, "O6": {"Vzz_1e21_V_per_m2": 4.25, "asymmetry": 0.23, "isotope": "17O", "quadrupole_coupling_size_MHz": 2.63, "highest_NQR_line_MHz": 0.782}, "O7": {"Vzz_1e21_V_per_m2": 7.74, "asymmetry": 0.75, "isotope": "17O", "quadrupole_coupling_size_MHz": 4.79, "highest_NQR_line_MHz": 1.32}, "O8": {"Vzz_1e21_V_per_m2": 6.52, "asymmetry": 0.48, "isotope": "17O", "quadrupole_coupling_size_MHz": 4.04, "highest_NQR_line_MHz": 1.16}, "O9": {"Vzz_1e21_V_per_m2": 4.46, "asymmetry": 0.67, "isotope": "17O", "quadrupole_coupling_size_MHz": 2.76, "highest_NQR_line_MHz": 0.772}, "O10": {"Vzz_1e21_V_per_m2": 8.37, "asymmetry": 0.74, "isotope": "17O", "quadrupole_coupling_size_MHz": 5.18, "highest_NQR_line_MHz": 1.43}, "O11": {"Vzz_1e21_V_per_m2": 7.41, "asymmetry": 0.22, "isotope": "17O", "quadrupole_coupling_size_MHz": 4.59, "highest_NQR_line_MHz": 1.36}}}, "structure": {"cell": {"a": 6.494, "b": 7.497, "c": 9.854, "alpha": 79.18, "beta": 88.64, "gamma": 89.96}, "sites": [["Bi", "2i", 0.0232, 0.0493, 0.3218], ["Bi", "2i", 0.1026, 0.5476, 0.3318], ["Bi", "2i", 0.2558, 0.3739, 0.0183], ["Bi", "2i", 0.253, 0.8753, 0.0216], ["Ru", "2i", 0.431, 0.2041, 0.6857], ["Ru", "2i", 0.4347, 0.7032, 0.6885], ["O", "2i", 0.0371, 0.0882, 0.1052], ["O", "2i", 0.0831, 0.6142, 0.1139], ["O", "2i", 0.1404, 0.2465, 0.6502], ["O", "2i", 0.1391, 0.668, 0.6744], ["O", "2i", 0.2725, 0.2744, 0.268], ["O", "2i", 0.2764, 0.8449, 0.2659], ["O", "2i", 0.3481, 0.946, 0.7167], ["O", "2i", 0.3865, 0.1825, 0.8858], ["O", "2i", 0.4093, 0.6328, 0.896], ["O", "2i", 0.5044, 0.5428, 0.3267], ["O", "2i", 0.492, 0.7866, 0.5011]], "relaxed_in": "r²SCAN", "starting_structure": "a guess, made by putting other elements into another crystal's structure, and relaxing or resizing it with learned potentials"}, "ground_state": {"method": "r²SCAN", "program": "dft", "energy_above_hull_meV_per_atom": 2, "magnetic_order": "antiferromagnetic"}, "notes_on_the_results": {"notes": ["By Löwdin's projections, Bi1's p orbital along the axis of Vzz holds 0.66 electrons, and the two across it 0.52 each on average; Bi2's p orbital along the axis of Vzz holds 0.64 electrons, and the two across it 0.52 each on average; Bi4's p orbital along the axis of Vzz holds 0.52 electrons, and the two across it 0.54 each on average. These counts move charge from anions to cations, so they compare only between sites with like neighbours, and to about 0.03 electron. In our tests an imbalance of under 0.2 electron followed the gradient poorly.", "Where the asymmetry is near 1, Vzz's sign and axis say little.", "The remaining notes are on the crystal's structure and ground state.", "Without a U, the gap in r²SCAN of a compound with moments on an open d shell can be several times too narrow."]}, "run_times": {"this_property": ["r²SCAN single point with electric field gradients (68 atoms, 48 k-points, spin-polarised, 800 eV cutoff): 7.8 min on 32 vCPUs (AMD EPYC).", "r²SCAN single point (68 atoms, 48 k-points, spin-polarised): 6.1 min on 16 vCPUs (AMD EPYC).", "Together these used 5.8 vCPU-hours."]}}